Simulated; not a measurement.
{"material": "amorphous SiO₂/largely crystalline HfO₂ with an oxide layer of 75% Ga and 25% Y", "family": "dipole layers between amorphous silica and largely crystalline hafnia", "design": {"dopant": "Ga", "codopant": "Y", "share": 25}, "added_cations_1e14_per_cm2": {"Ga": 5.44, "Y": 1.81}, "method": "Learned potentials made this structure. NEP89 quenched the two films, and PET-MAD relaxed them, and then, with every mass set to 25 u, melted the middle of the stack at 5000 K, held it at 3200 K for 4.5 ps, cooled it to 1400 K in 9 ps and then to 100 K, and relaxed it. r²SCAN at 500 eV (PAW, Γ point, dipole correction) then relaxed it for up to 12 steps, towards 0.12 eV/Å. Atoms tagged 0 stayed where the potentials put them, and those tagged 2 moved as one body. The undoped stacks' and crystalline oxides' values were calculated beforehand in the DFT code, with the same PAW files. A threshold shift is the vacuum step of a blank, which is the same stack with a layer of HfO₂, less this stack's.", "check_against_measurements": "This method missed its check: for six elements, differences between mean shifts were 0.32 V off, where 0.25 was allowed and predicting no change gives 0.44. That supports a large change's direction, and not its size. The other quantities are unchecked. No measured shift was compared for Ga. Measured with Y alone, in other stacks: −0.14 V for 0.1 nm of its oxide, and −0.22 V for 0.7 nm (Zheng et al., IEEE Transactions on Electron Devices, 2022).", "limits": "There is no silicon channel, gate metal or fixed charge, and the layer was put at the interface by hand. The potentials have no explicit long-range electrostatics. PET-MAD's energies favour large dipoles more than r²SCAN's do, so it probably exaggerates differences between layers. The slab's free faces can set its gap. The melt's height is fixed by an assumed volume for each oxide, which the added thickness mostly repeats.", "note": "This is one small glass. Its step scatters from glass to glass by 0.6 to 1.2 V, depending on the layer, so only the mean of many is a prediction. A state's shares are as the DFT code divides it among the atoms, and another division would give other shares.", "zero_of_the_shifts": "The blank only adds HfO₂ to HfO₂, which should shift nothing, yet its vacuum step lies 0.26 ± 0.05 V from that of the stack with no layer, for an unknown cause. So the zero of these shifts is unsure by about that much, and those from the blank were mostly more negative than the measured ones. This layer's mean shift is negative from the blank and positive from the stack with no layer, so the calculation doesn't show which way it moves a threshold.", "threshold_shift_of_all_cells_V": {"mean": -0.03, "standard_error": 0.063, "cells": 128, "mean_from_the_stack_with_no_layer": 0.234}, "r2SCAN": {"vacuum_step_hafnia_less_silica_eV": -1.236, "slab_gap_eV": 3.755, "highest_filled_state_shares": {"O": 0.95, "Si": 0.0, "Hf": 0.03, "Ga": 0.0, "Y": 0.01}, "lowest_empty_state_shares": {"O": 0.52, "Si": 0.01, "Hf": 0.29, "Ga": 0.17, "Y": 0.0}, "threshold_shift_V": 0.44, "largest_force_left_eV_per_angstrom": 0.25, "dopants": {"Ga": {"effective_coordination_number": 4.37, "oxygen_bond_angstrom": 1.89, "share_of_its_oxygens_on_Si": 0.14, "share_of_its_oxygens_on_Hf": 0.9}, "Y": {"effective_coordination_number": 4.67, "oxygen_bond_angstrom": 2.234, "share_of_its_oxygens_on_Si": 0.33, "share_of_its_oxygens_on_Hf": 0.67}}, "Si_O_Si_bridges": 45, "oxygens_on_one_Si": 6, "O_O_bonds": 0}, "structure_from_the_learned_potentials": {"cell_angstrom": [10.5, 10.5, 29.0], "elements": "O Si O O Si O O O Si O O O Si Si O O Si O O Si Si Si O O O O O O O Si Si O O Si O Si Si O Si O O O O O O O Si O O Si O Si O Si O Si O O O Si O O O Si O O Si Si O O O O O O Hf O O Hf O Hf O Hf O O Hf O O O O O O Hf O O Hf Hf O O Hf O Hf O O O O O O Hf Hf Hf O Hf O Hf Hf O Hf O O O O Hf O O O Hf Hf O O Hf O O O Hf O O Hf O O O Hf O O O Ga O Ga Y O Y O O Ga O Ga O O O O O Ga Ga O O", "tags": "11101001111001111000000001101101110011010000100011111010011010010000101122212222121121212211212111112211211111222112112211221221122212111222122111111111111111111111", "positions_angstrom": [[7.968, 7.411, 16.243], [9.856, 9.602, 12.253], [5.991, 6.183, 9.291], [5.727, 4.44, 7.503], [3.092, 8.011, 11.33], [9.86, 3.636, 6.103], [4.069, 10.345, 7.842], [7.63, 7.874, 10.661], [0.632, 1.783, 12.031], [6.735, 3.75, 9.763], [6.067, 7.969, 12.959], [3.89, 1.062, 5.499], [5.192, 7.603, 6.287], [6.068, 0.996, 11.153], [0.78, 5.093, 10.397], [3.22, 5.722, 9.286], [1.651, 6.163, 9.515], [2.062, 2.992, 5.852], [9.553, 6.292, 6.261], [6.739, 4.906, 8.66], [4.602, 10.347, 6.296], [10.162, 10.208, 6.729], [0.714, 2.523, 8.039], [4.682, 3.587, 5.415], [3.867, 2.398, 7.758], [8.556, 8.86, 12.91], [2.136, 1.384, 12.488], [0.279, 1.008, 5.932], [8.832, 2.138, 9.349], [8.557, 8.679, 9.59], [3.622, 2.554, 6.138], [1.781, 7.514, 10.45], [4.725, 1.16, 12.056], [7.158, 8.629, 12.034], [6.201, 0.14, 6.464], [4.479, 6.776, 9.131], [1.24, 8.6, 14.449], [0.597, 1.547, 10.446], [4.22, 1.172, 8.784], [3.136, 1.137, 9.984], [7.399, 4.626, 5.527], [4.439, 8.884, 5.589], [8.222, 4.952, 7.974], [5.248, 6.187, 5.492], [5.655, 1.19, 9.581], [1.017, 6.368, 7.968], [5.783, 4.693, 5.91], [9.318, 7.638, 8.597], [3.957, 3.228, 16.831], [10.306, 4.693, 11.669], [3.046, 9.598, 11.645], [3.254, 0.676, 11.54], [9.96, 0.758, 12.619], [8.778, 4.847, 6.427], [6.707, 10.08, 11.476], [7.301, 9.563, 6.966], [8.658, 9.953, 6.188], [0.376, 3.316, 12.436], [3.38, 7.198, 12.688], [10.303, 7.266, 7.352], [7.261, 2.063, 11.577], [10.142, 0.188, 8.283], [4.367, 7.405, 7.657], [7.983, 3.004, 10.419], [7.586, 9.566, 8.569], [0.325, 8.695, 6.698], [10.347, 1.604, 9.05], [0.586, 2.57, 6.424], [8.905, 4.109, 11.08], [6.732, 8.081, 6.564], [9.616, 9.467, 10.625], [4.347, 7.882, 10.287], [8.723, 9.445, 21.571], [5.224, 6.722, 21.77], [1.725, 8.196, 23.156], [8.676, 7.594, 19.114], [3.466, 1.8, 23.58], [10.47, 0.36, 22.05], [5.217, 4.193, 21.573], [10.471, 5.609, 22.056], [6.516, 3.071, 19.192], [5.226, 8.196, 23.16], [6.381, 8.567, 18.113], [3.604, 2.98, 19.482], [6.972, 0.358, 22.057], [3.59, 8.276, 18.886], [6.97, 1.798, 23.585], [6.913, 5.572, 19.95], [10.474, 9.491, 23.523], [1.722, 6.722, 21.768], [9.334, 2.739, 18.29], [8.263, 3.838, 19.452], [1.72, 1.472, 21.764], [3.474, 6.503, 16.07], [8.718, 2.945, 23.161], [1.742, 9.536, 19.396], [0.259, 9.31, 15.497], [4.55, 0.195, 17.541], [7.266, 9.271, 16.218], [5.902, 6.028, 14.852], [1.718, 2.944, 23.157], [6.977, 9.492, 23.533], [5.304, 9.016, 15.478], [10.442, 10.46, 19.964], [3.473, 7.052, 23.58], [3.416, 0.262, 19.873], [1.5, 3.974, 15.453], [10.236, 3.465, 16.629], [5.334, 4.305, 15.684], [4.63, 7.415, 14.277], [10.47, 1.797, 23.581], [3.472, 5.609, 22.055], [8.723, 6.722, 21.769], [7.086, 6.606, 18.14], [1.978, 4.279, 19.456], [8.721, 1.475, 21.767], [10.301, 6.474, 18.366], [1.923, 5.815, 18.114], [3.476, 9.494, 23.531], [10.475, 7.05, 23.584], [6.618, 2.953, 15.332], [8.706, 9.573, 19.404], [5.229, 9.443, 21.575], [5.222, 1.471, 21.771], [0.012, 5.713, 16.531], [8.725, 8.196, 23.157], [6.971, 5.607, 22.058], [0.038, 5.195, 19.896], [3.662, 5.474, 19.91], [3.471, 0.358, 22.054], [6.961, 4.24, 23.534], [1.728, 9.443, 21.57], [4.107, 3.909, 14.201], [5.218, 2.946, 23.159], [6.952, 10.467, 19.902], [8.843, 10.075, 17.468], [5.099, 9.695, 19.246], [8.712, 4.195, 21.576], [6.975, 7.048, 23.585], [1.718, 4.193, 21.574], [3.133, 1.76, 17.921], [10.463, 4.24, 23.53], [3.467, 4.243, 23.531], [5.314, 5.598, 17.824], [0.001, 0.144, 16.674], [8.529, 5.211, 17.94], [3.862, 10.138, 15.789], [8.25, 2.057, 14.369], [1.001, 6.996, 14.604], [9.24, 6.158, 14.689], [0.645, 8.218, 18.521], [9.073, 4.048, 15.1], [1.798, 5.79, 15.804], [9.929, 5.824, 12.693], [2.947, 2.908, 15.103], [2.831, 8.938, 14.749], [2.877, 1.174, 15.669], [0.693, 8.986, 12.928], [1.565, 0.245, 17.791], [1.44, 2.997, 18.03], [3.661, 6.582, 18.043], [5.135, 4.192, 19.608], [7.674, 0.106, 14.942], [10.096, 1.678, 15.763]]}, "structure_after_r2SCAN": {"cell_angstrom": [10.5, 10.5, 29.0], "elements": "O Si O O Si O O O Si O O O Si Si O O Si O O Si Si Si O O O O O O O Si Si O O Si O Si Si O Si O O O O O O O Si O O Si O Si O Si O Si O O O Si O O O Si O O Si Si O O O O O O Hf O O Hf O Hf O Hf O O Hf O O O O O O Hf O O Hf Hf O O Hf O Hf O O O O O O Hf Hf Hf O Hf O Hf Hf O Hf O O O O Hf O O O Hf Hf O O Hf O O O Hf O O Hf O O O Hf O O O Ga O Ga Y O Y O O Ga O Ga O O O O O Ga Ga O O", "tags": "11101001111001111000000001101101110011010000100011111010011010010000101122212222121121212211212111112211211111222112112211221221122212111222122111111111111111111111", "positions_angstrom": [[8.014, 8.009, 15.882], [9.76, 9.783, 12.14], [5.993, 6.183, 9.285], [5.727, 4.44, 7.503], [3.079, 8.047, 11.289], [9.86, 3.636, 6.103], [4.069, 10.345, 7.842], [7.637, 7.84, 10.643], [0.622, 1.864, 12.01], [6.753, 3.768, 9.785], [6.241, 7.733, 13.034], [3.89, 1.062, 5.499], [5.192, 7.603, 6.287], [6.012, 0.924, 11.158], [0.758, 5.026, 10.272], [3.233, 5.71, 9.273], [1.66, 6.139, 9.488], [2.062, 2.992, 5.852], [9.553, 6.292, 6.261], [6.739, 4.906, 8.66], [4.602, 10.347, 6.296], [10.162, 10.208, 6.729], [0.714, 2.523, 8.039], [4.682, 3.587, 5.415], [3.867, 2.398, 7.758], [8.57, 8.888, 12.838], [2.102, 1.395, 12.46], [0.279, 1.008, 5.932], [8.822, 2.138, 9.311], [8.529, 8.673, 9.567], [3.622, 2.554, 6.138], [1.783, 7.475, 10.444], [4.68, 1.19, 12.051], [7.137, 8.556, 12.023], [6.201, 0.14, 6.464], [4.479, 6.776, 9.131], [1.124, 8.986, 14.203], [0.609, 1.599, 10.43], [4.22, 1.172, 8.784], [3.121, 1.212, 9.958], [7.399, 4.626, 5.527], [4.439, 8.884, 5.589], [8.222, 4.952, 7.974], [5.248, 6.187, 5.492], [5.649, 1.152, 9.582], [1.017, 6.368, 7.968], [5.783, 4.693, 5.91], [9.318, 7.638, 8.597], [3.782, 3.59, 16.574], [10.327, 4.714, 11.594], [3.043, 9.642, 11.512], [3.213, 0.716, 11.498], [9.848, 0.926, 12.511], [8.778, 4.847, 6.427], [6.531, 9.965, 11.504], [7.301, 9.563, 6.966], [8.658, 9.953, 6.188], [0.501, 3.419, 12.402], [3.391, 7.339, 12.694], [10.303, 7.266, 7.352], [7.23, 1.981, 11.531], [10.142, 0.188, 8.283], [4.367, 7.405, 7.657], [7.973, 2.956, 10.406], [7.586, 9.566, 8.569], [0.325, 8.695, 6.698], [10.347, 1.604, 9.05], [0.586, 2.57, 6.424], [8.907, 3.955, 11.216], [6.732, 8.081, 6.564], [9.481, 9.613, 10.541], [4.356, 7.875, 10.286], [8.329, 9.947, 21.094], [4.83, 7.224, 21.293], [1.331, 8.698, 22.679], [8.236, 8.085, 18.604], [3.072, 2.303, 23.103], [10.076, 0.862, 21.573], [4.823, 4.695, 21.096], [10.077, 6.111, 21.58], [6.167, 3.543, 18.693], [4.832, 8.698, 22.683], [5.975, 9.005, 17.593], [3.19, 3.468, 19.12], [6.578, 0.86, 21.58], [3.22, 8.727, 18.549], [6.576, 2.3, 23.108], [6.6, 6.08, 19.488], [10.08, 9.994, 23.046], [1.328, 7.224, 21.291], [9.05, 3.331, 17.83], [7.887, 4.378, 18.976], [1.326, 1.974, 21.287], [3.255, 7.02, 15.838], [8.324, 3.447, 22.684], [1.379, 9.969, 18.952], [0.083, 9.787, 15.102], [4.249, 0.632, 17.109], [7.135, 9.757, 15.761], [5.892, 6.524, 15.463], [1.324, 3.446, 22.68], [6.583, 9.994, 23.056], [5.158, 9.508, 14.99], [10.079, 10.925, 19.499], [3.079, 7.554, 23.103], [3.057, 0.754, 19.384], [1.353, 4.443, 15.069], [9.985, 3.895, 16.142], [5.308, 4.542, 15.684], [4.533, 7.663, 14.315], [10.076, 2.299, 23.104], [3.078, 6.111, 21.578], [8.329, 7.224, 21.292], [6.628, 7.042, 17.524], [1.533, 4.735, 18.992], [8.327, 1.977, 21.291], [9.802, 6.98, 17.833], [1.564, 6.241, 17.592], [3.082, 9.996, 23.054], [10.081, 7.552, 23.107], [6.448, 3.124, 15.132], [8.345, 10.03, 18.959], [4.835, 9.945, 21.098], [4.828, 1.973, 21.294], [-0.341, 6.051, 16.104], [8.331, 8.698, 22.681], [6.577, 6.11, 21.581], [-0.382, 5.734, 19.388], [3.134, 5.979, 19.509], [3.077, 0.86, 21.577], [6.567, 4.742, 23.057], [1.334, 9.945, 21.093], [4.129, 4.568, 14.114], [4.824, 3.448, 22.682], [6.587, 10.929, 19.422], [8.558, 10.631, 17.044], [4.766, 10.123, 18.788], [8.318, 4.697, 21.099], [6.581, 7.55, 23.108], [1.324, 4.695, 21.097], [2.799, 2.154, 17.595], [10.069, 4.742, 23.054], [3.073, 4.745, 23.054], [4.863, 5.878, 17.667], [-0.265, 0.606, 16.254], [8.062, 5.689, 17.41], [3.702, 10.652, 15.345], [8.039, 2.452, 13.922], [0.82, 7.414, 14.394], [9.024, 6.61, 14.258], [0.282, 8.648, 18.089], [8.785, 4.461, 14.611], [1.571, 6.215, 15.58], [9.961, 5.991, 12.416], [2.859, 3.458, 14.807], [2.693, 9.336, 14.499], [2.694, 1.685, 15.249], [0.687, 9.241, 12.631], [1.256, 0.682, 17.37], [1.138, 3.408, 17.564], [3.293, 7.011, 17.799], [4.738, 4.615, 19.161], [7.576, 0.431, 14.366], [9.86, 2.104, 15.297]]}, "run_times": ["melt and quench of 2 cells with the learned potential PET-MAD, 64 runs (164 atoms): 2,656 to 9,174 s each on 4 vCPUs (AMD EPYC, Intel Xeon).", "r²SCAN relaxation, 128 runs (164 atoms): 116 to 869 s each on 16 vCPUs (AMD EPYC, Intel Xeon).", "HSE06 single point, 4 runs (164 atoms): 796 to 1,583 s each on 16 vCPUs (Intel Xeon)."]}